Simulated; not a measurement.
{"formula": "C30H26N12S2", "space_group": "P-1", "property": "Bader charges", "method": {"name": "r²SCAN+rVV10, with Bader's analysis of the density", "program": "our DFT code", "known_error": "In our tests on over 100 crystals, our DFT code's and VASP's mean charges of an element differed by 0.01 e in the median, and by about 0.3 e at most, in perchlorates, where our DFT code's match a calculation with all the electrons."}, "notes": ["Sites are numbered by element in the order of the structure's list, and are given only where an element's atoms differ by 0.05 e or more.", "A Bader charge is not an oxidation state: in a salt it's usually smaller, and in an alloy it also counts how the atoms share the space.", "Our own script averages the atoms' charges, and gives any maximum of the density on a bond between two like atoms of a non-metal or metalloid to those atoms."], "caution": "The crystal's structure or ground state is in some doubt; see the notes after the results.", "structure": {"cell": {"a": 5.96, "b": 8.242, "c": 15.167, "alpha": 87.19, "beta": 80.35, "gamma": 73.19}, "sites": [["C", "2i", -0.0017, 0.2485, 0.28], ["C", "2i", 0.0108, 0.9728, 0.2259], ["C", "2i", 0.0843, 0.1302, 0.5092], ["C", "2i", 0.1017, 0.3949, 0.2764], ["C", "2i", 0.1119, 0.1072, 0.2241], ["C", "2i", 0.1326, 0.8809, 0.4406], ["C", "2i", 0.1751, 0.2698, 0.5186], ["C", "2i", 0.1967, 0.024, 0.7165], ["C", "2i", 0.1987, 0.2222, 0.9466], ["C", "2i", 0.2113, 0.7498, 0.6625], ["C", "2i", 0.2201, 0.4198, 0.1817], ["C", "2i", 0.2741, 0.7537, 0.3776], ["C", "2i", 0.3074, 0.8849, 0.6601], ["C", "2i", 0.336, 0.1015, 0.1651], ["C", "2i", 0.4131, 0.2597, 0.1475], ["H", "2i", 0.0383, 0.4908, 0.6994], ["H", "2i", 0.0967, 0.8674, 0.1805], ["H", "2i", 0.0862, 0.4518, 0.1376], ["H", "2i", 0.2171, 0.4658, 0.9471], ["H", "2i", 0.2336, 0.3723, 0.3216], ["H", "2i", 0.2759, 0.1272, 0.7167], ["H", "2i", 0.2512, 0.9674, 0.9357], ["H", "2i", 0.301, 0.6397, 0.6203], ["H", "2i", 0.2961, 0.5257, 0.1799], ["H", "2i", 0.4714, 0.882, 0.6161], ["H", "2i", 0.4676, 0.3134, 0.89], ["H", "2i", 0.4283, 0.7546, 0.8215], ["H", "2i", 0.469, 0.2703, 0.0754], ["N", "2i", 0.2143, 0.0115, 0.4502], ["N", "2i", 0.25, 0.3826, 0.5248], ["N", "2i", 0.2999, 0.3455, 0.924], ["N", "2i", 0.328, 0.0634, 0.919], ["N", "2i", 0.3929, 0.652, 0.3268], ["N", "2i", 0.4592, 0.9541, 0.1336], ["S", "2i", 0.0775, 0.7443, 0.9941]], "relaxed_in": "r²SCAN+rVV10", "starting_structure": "a measured one from the Crystallography Open Database"}, "values": {"mean_charges_e": {"C": 0.32, "H": 0.14, "N": -1.08, "S": -0.1}, "charges_of_unlike_sites_e": {"C1": -0.03, "C2": -0.04, "C3": 0.74, "C4": 0.02, "C5": -0.02, "C6": 0.75, "C7": 0.97, "C8": -0.06, "C9": 0.84, "C10": -0.06, "C11": 0.04, "C12": 0.99, "C13": -0.08, "C14": 0.67, "C15": -0.01, "H1": 0.02, "H2": 0.08, "H3": 0.02, "H4": 0.48, "H5": 0.02, "H6": 0.06, "H7": 0.48, "H8": 0.08, "H9": 0.01, "H10": 0.06, "H11": 0.47, "H12": 0.05, "H13": 0.04, "N1": -1.18, "N2": -1.17, "N3": -1.31, "N4": -0.87, "N5": -1.16, "N6": -0.8}, "mean_basin_volumes_Å3": {"C": 9.2, "H": 5.8, "N": 17.3, "S": 30.5}}, "ground_state": {"method": "r²SCAN+rVV10", "program": "our DFT code", "energy_above_hull_meV_per_atom": 260, "magnetic_order": "none"}, "notes_on_the_results": {"notes": ["The remaining notes are on the crystal's structure and ground state.", "In our tests on crystals of molecules, so narrow a gap in r²SCAN+rVV10 was typically 25 to 40% narrower than HSE06's, which may itself be too narrow."]}, "run_times": {"this_property": ["Our DFT code, r²SCAN+rVV10 single point with Bader charges (70 atoms, 72 k-points): 37 s on 16 vCPUs (AMD EPYC)."]}}